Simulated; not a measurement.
{"subject": "A step of wet etching: the Y–O bond of Y(OH)₂(H₂O)–OSi(OH)₃, attacked in water by H₃O⁺ (hydrolysis), with 3 further water molecules", "context": "The cluster is a free molecule that stands for one site of a silicate of Y, with no lattice to hold it. A metal starts with at most four neighbours here, fewer than it has in many solids, and so may react far more easily than its film. Its levels include its uptake of water, which is taken to be fast, so they aren't like for like with a nonmetal's. It can take up only the case's own few waters, which it shares with any second metal, so it may still have too few. The etchant is met in acid baths. Clusters and etchants are crossed systematically, so this needn't be a workable etch, and one step's rate isn't a film's etch rate.", "cluster_smiles": "O[Si](O)(O)[O:2][Y:1]([OH])([OH])<-[OH2]", "etchant_smiles": "[OH3+:3]", "numbered_atoms": "1 is the centre, 2 leaves it, and 3 or an atom like it attacks. Protons on N, O, S and halogens are free to move, so the names are of the starting forms.", "total_charge": 1, "method": {"search": "A learned potential (OrbMol-v2), with a correction for the solvent that we fitted to DFT, searched at random for the complexes, intermediates and saddles, with protons passing directly or by way of the other molecules. It kept only paths on which the named etchant breaks the named bond, though a water may bind the centre too, and which leave the cluster's other bonds whole. So an attack by another of the molecules, on another bond or on a capping group may be faster. It also left out structures with a further bridge to a metal, which can be much lower. Most of that search ran on a quicker network that we taught to copy the potential, which then refined the lowest. A second search tried more of the waters on each metal, and other ways of sharing them and their protons, at the minima and saddles of the likelier paths, and a third did so again at those that then seemed to decide the barrier. DFT converged those that seemed clearly lower, and ωB97M-V chose among them. B3LYP-D4 binds each of a metal's ligands about 10 kJ/mol more weakly than ωB97M-V. That, and its liking for H₃O⁺, were then allowed for in choosing those forms, the paths and the side wells. All structures are closed shells, so no path by way of radicals, or of the solid's own electrons and holes, was searched.", "structures_and_vibrations": "B3LYP-D4 in PySCF, in a C-PCM continuum of water with SMD's radii (but at least 2 Å for metals), then converged the lowest candidates, followed each saddle downhill to both its ends by relaxations in short steps, and gave the vibrations, by differences of its forces. Its basis is def2-SVP on H to F, and def2-TZVP on heavier atoms without the main groups' f functions, with diffuse functions on N, chalcogens and halogens. Every structure, vibration and energy here is from DFT or beyond. ", "energies": "Final energies are single points by PySCF, in the def2-TZVPD basis with density fitting, in SMD's continuum of water at 25 °C, with SMD18's radii for Br and I and at least 2 Å for each metal. Elements past Kr have def2's scalar-relativistic core potentials, and there is no other relativity, no spin–orbit coupling and no counterpoise correction. The second continuum is C-PCM, with 1.2 times the van der Waals radii (1.32 Å for H, and at least 2.4 Å for metals) and no surface tensions. The values in a vacuum are on the same structures. There most ions with two or more negative charges don't bind their last electrons, which only the basis holds in. CCSD(T) is a composite estimate of its basis limit in a vacuum, with ωB97M-V's solvation energy added: Hartree–Fock in quadruple zeta, MP2's correlation extrapolated from triple and quadruple zeta (both by PySCF), and Psi4's DLPNO-CCSD(T) less its local MP2 in triple zeta, with its normal cut-offs, but for a tight one on pairs and looser ones on triples. The bases are jun-cc-pV(n+d)Z for H, B to F and Al to Cl, cc-pwCVnZ for the d block, and aug-cc-pwCVnZ less its highest diffuse shell for the heavier p block, with core potentials from Cu on. The d block's outer cores and the heavier p block's d shells are correlated, and other cores are frozen. On 14 small reactions of ours, the local approximation was 0.014 eV (0.6% of their mean size) from canonical CCSD(T) on average, and at most 0.04 eV (3%), and bound every complex a little too weakly.", "charges_and_bond_orders": "Charges, Wiberg's bond orders (both in intrinsic atomic orbitals) and frontier levels are ωB97M-V's in SMD. Atoms are numbered by their lines in that point's own structure, and angles are in degrees.", "free_energies": "A free energy adds to each method's energy the zero-point and thermal terms of a rigid rotor and harmonic oscillator, with Grimme's free-rotor entropy for soft modes, at 1 mol/L. Each state is the lowest arrangement that was found for it, with no symmetry number or entropy of conformers, so values are for one bond. Changes of conformer and of hydrogen bonds, the moves of protons away from an intermediate's centre or within the reactants' and products' complexes, and a metal's uptake of water are all taken to be fast.", "barriers_and_rates": "The barrier is the largest rise in free energy along the path, from the separate reactants, their complex, or any intermediate that is reached before that rise's top. B3LYP-D4, with estimated thermal terms, judges which minima off the path are so reached. But where such a minimum seemed deep enough to raise the barrier, and its way in lay within about 30 kJ/mol of that top, ωB97M-V at 25 °C settles it for all methods. Every method's barrier is along the path that is lowest by ωB97M-V, which needn't be its own lowest. Rates are Eyring's, with no tunnelling or recrossing. The continuum is that of pure water at 25 °C at every temperature, which is a rough stand-in for a hot or concentrated bath, and its own entropy is counted in the energy. Bringing molecules together costs a gas's entropy here, so a barrier from the separate reactants probably grows too fast with temperature, by roughly 15 kJ/mol in 100 K, and these rates give no reliable activation energy."}, "known_errors": "These calculations missed their check against measurements, in every method. On 31 measured rates of molecules in water, ωB97M-V's barriers are 13 kJ/mol (17%) off on average, which is over a hundredfold in rate. It orders 49 of 53 clearly different pairs of molecules' rates rightly, but its differences are about as far off as the measured ones are large. Against 19 etch rates of Si, Ge and their compounds, each taken as one site's barrier, it's 27 kJ/mol (30%) off, and orders only 16 of 21 clear pairs rightly, so it doesn't predict selectivities. Its 22 activation energies are 30 kJ/mol (51%) too low on average. No molecule tested an oxidation, fluoride's attack on Si, or any bond of Si or Ge but Si–O, and nothing tested HfO₂, ZrO₂, a low-k film or any III–V compound but AlN. For metals, ωB97M-V's barriers are 15 kJ/mol (29%) too low on average for eight exchanges on dissolved Al and Ga. Against nine etch rates of metals' oxides they are 44 (54%) too low, and order only 8 of 14 clear pairs rightly. Water's own path also runs in such a bath, so a barrier above water's doesn't mean that this etchant slows the step. In our own tests, three new searches in place of the one, with an earlier and less thorough way of following them up, moved 102 barriers by 4 kJ/mol (6%) on average, 13 of them by over 10, and by at most 26. Converging and vibrating the structures again in a triple-zeta basis on every atom moved 21 smaller cases' barriers by 1.2 kJ/mol (1.4%) on average, and by at most 4. The forces leave out the grid's response. Adding it, on a finer grid, moved 34 structures' free energies by 0.3 kJ/mol on average (0.4% of a typical barrier), and by at most 3.", "separate_reactants": {"about": "The zero of every level is the cluster alone at 1 mol/L, and the etchant together with its waters at 1 mol/L, each in the continuum. Its metal has taken up no more water there, so the other levels include any that it then binds.", "cluster": {"centre": "Y6", "centre's_charge": 1.64, "centre's_neighbours": [{"atoms": "Y6–O5", "group": "O(Si), which leaves", "length_ang": 2.156, "bond_order": 0.63, "charge": -1.03, "hydrogen_bonds_accepted": 0}, {"atoms": "Y6–O7", "group": "OH", "length_ang": 2.164, "bond_order": 0.64, "charge": -0.92, "hydrogen_bonds_accepted": 1, "angle_from_the_leaving_atom": 92}, {"atoms": "Y6–O8", "group": "OH", "length_ang": 2.121, "bond_order": 0.77, "charge": -0.94, "hydrogen_bonds_accepted": 0, "angle_from_the_leaving_atom": 112}, {"atoms": "Y6–O9", "group": "OH₂", "length_ang": 2.366, "bond_order": 0.33, "charge": -0.7, "hydrogen_bonds_accepted": 0, "angle_from_the_leaving_atom": 115}], "highest_filled_eV": -10.566, "lowest_empty_eV": 0.45}, "etchant_with_its_waters": {"molecules": "H₃O⁺ + 3 H₂O", "highest_filled_eV": -12.24, "imaginary_modes_counted_as_real_per_cm": ["30i"]}}, "mechanism": "hydrolysis, in which the metal's uptake of water isn't counted as a step of its own", "lowest_path_found": [{"point": "the reactants' complex", "molecules": "SiYH₁₄O₁₀⁺ + H₂O", "free_energy_at_25_C_kJ_per_mol": {"ωB97M-V": -105.4, "PBE0-D3(BJ)": -84.9, "r²SCAN-D4": -98.8, "LC-ωPBE-D3(BJ)": -93.7, "ωB97M-V in C-PCM": -142.9}, "energy_without_thermal_terms_by_ωB97M-V_kJ_per_mol": -182.6, "centre": "Y6", "centre's_charge": 1.44, "centre's_neighbours": [{"atoms": "Y6–O5", "group": "O(Si), which leaves", "length_ang": 2.189, "bond_order": 0.58, "charge": -1.02, "hydrogen_bonds_accepted": 0}, {"atoms": "Y6–O7", "group": "OH", "length_ang": 2.203, "bond_order": 0.58, "charge": -0.9, "hydrogen_bonds_accepted": 1, "angle_from_the_leaving_atom": 101}, {"atoms": "Y6–O8", "group": "OH₂", "length_ang": 2.427, "bond_order": 0.3, "charge": -0.69, "hydrogen_bonds_accepted": 0, "angle_from_the_leaving_atom": 129}, {"atoms": "Y6–O9", "group": "OH₂", "length_ang": 2.436, "bond_order": 0.3, "charge": -0.71, "hydrogen_bonds_accepted": 0, "angle_from_the_leaving_atom": 78}, {"atoms": "Y6–O10", "group": "OH₂", "length_ang": 2.445, "bond_order": 0.29, "charge": -0.72, "hydrogen_bonds_accepted": 0, "angle_from_the_leaving_atom": 79}, {"atoms": "Y6–O12", "group": "OH₂", "length_ang": 2.447, "bond_order": 0.28, "charge": -0.7, "hydrogen_bonds_accepted": 0, "angle_from_the_leaving_atom": 149}, {"atoms": "Y6–O13", "group": "OH₂", "length_ang": 2.443, "bond_order": 0.28, "charge": -0.7, "hydrogen_bonds_accepted": 0, "angle_from_the_leaving_atom": 82}], "imaginary_modes_counted_as_real_per_cm": ["54i"]}, {"point": "saddle 1", "what": "Between the two ends of its descents, Y6–O5 breaks.", "unstable_mode_per_cm": "92i", "that_mode_mostly_changes": ["O5–Y6"], "free_energy_at_25_C_kJ_per_mol": {"ωB97M-V": -53.6, "PBE0-D3(BJ)": -44.3, "r²SCAN-D4": -53.0, "LC-ωPBE-D3(BJ)": -48.1, "ωB97M-V in C-PCM": -88.4}, "energy_without_thermal_terms_by_ωB97M-V_kJ_per_mol": -132.5, "centre": "Y6", "centre's_charge": 1.5, "centre's_neighbours": [{"atoms": "Y6–O5", "group": "O(Si), which leaves", "length_ang": 3.152, "bond_order": 0.09, "charge": -1.05, "hydrogen_bonds_accepted": 2}, {"atoms": "Y6–O7", "group": "OH₂", "length_ang": 2.386, "bond_order": 0.33, "charge": -0.69, "hydrogen_bonds_accepted": 0, "angle_from_the_leaving_atom": 124}, {"atoms": "Y6–O8", "group": "OH", "length_ang": 2.117, "bond_order": 0.8, "charge": -0.91, "hydrogen_bonds_accepted": 0, "angle_from_the_leaving_atom": 154}, {"atoms": "Y6–O9", "group": "OH₂", "length_ang": 2.386, "bond_order": 0.31, "charge": -0.75, "hydrogen_bonds_accepted": 0, "angle_from_the_leaving_atom": 52}, {"atoms": "Y6–O10", "group": "OH₂", "length_ang": 2.379, "bond_order": 0.33, "charge": -0.71, "hydrogen_bonds_accepted": 0, "angle_from_the_leaving_atom": 76}, {"atoms": "Y6–O11", "group": "OH₂", "length_ang": 2.349, "bond_order": 0.35, "charge": -0.72, "hydrogen_bonds_accepted": 0, "angle_from_the_leaving_atom": 81}, {"atoms": "Y6–O12", "group": "OH₂", "length_ang": 2.38, "bond_order": 0.33, "charge": -0.71, "hydrogen_bonds_accepted": 0, "angle_from_the_leaving_atom": 71}]}, {"point": "the products' complex", "molecules": "YH₁₂O₇⁺ + SiH₄O₄", "free_energy_at_25_C_kJ_per_mol": {"ωB97M-V": -87.3, "PBE0-D3(BJ)": -70.7, "r²SCAN-D4": -84.9, "LC-ωPBE-D3(BJ)": -78.7, "ωB97M-V in C-PCM": -119.4}, "energy_without_thermal_terms_by_ωB97M-V_kJ_per_mol": -153.3, "centre": "Y6", "centre's_charge": 1.47, "centre's_neighbours": [{"atoms": "Y6–O5", "group": "OH(Si), which leaves", "length_ang": 4.018, "bond_order": 0, "charge": -0.97, "hydrogen_bonds_accepted": 0}, {"atoms": "Y6–O7", "group": "OH₂", "length_ang": 2.433, "bond_order": 0.29, "charge": -0.69, "hydrogen_bonds_accepted": 0}, {"atoms": "Y6–O8", "group": "OH₂", "length_ang": 2.402, "bond_order": 0.32, "charge": -0.69, "hydrogen_bonds_accepted": 0}, {"atoms": "Y6–O9", "group": "OH₂", "length_ang": 2.427, "bond_order": 0.29, "charge": -0.71, "hydrogen_bonds_accepted": 0}, {"atoms": "Y6–O10", "group": "OH", "length_ang": 2.212, "bond_order": 0.56, "charge": -0.89, "hydrogen_bonds_accepted": 1}, {"atoms": "Y6–O11", "group": "OH", "length_ang": 2.213, "bond_order": 0.57, "charge": -0.89, "hydrogen_bonds_accepted": 1}, {"atoms": "Y6–O12", "group": "OH₂", "length_ang": 2.454, "bond_order": 0.28, "charge": -0.7, "hydrogen_bonds_accepted": 0}, {"atoms": "Y6–O13", "group": "OH₂", "length_ang": 2.438, "bond_order": 0.28, "charge": -0.7, "hydrogen_bonds_accepted": 0}], "imaginary_modes_counted_as_real_per_cm": ["9i"]}], "barrier": {"at_25_C_kJ_per_mol": {"ωB97M-V": 51.8, "PBE0-D3(BJ)": 40.6, "r²SCAN-D4": 45.8, "LC-ωPBE-D3(BJ)": 45.6, "ωB97M-V in C-PCM": 54.4}, "range_over_the_methods_kJ_per_mol": 13.8, "that_range_as_percent_of_ωB97M-V's_barrier": 27, "by_ωB97M-V_it_runs": "from the reactants' complex to saddle 1", "its_parts_by_ωB97M-V_kJ_per_mol": {"energy_in_a_vacuum": -9.4, "the_continuum": 59.5, "zero_point_energy": -2.5, "thermal_enthalpy": -4.3, "minus_T_times_entropy": 8.6}, "the_same_rise_by_the_structures'_B3LYP-D4_kJ_per_mol": 36.2}, "rates": [{"celsius": 25, "barrier_by_ωB97M-V_kJ_per_mol": 51.8, "log10_of_the_rate_per_second_with_1_mol_per_L_of_etchant": {"ωB97M-V": 3.7, "PBE0-D3(BJ)": 5.7, "r²SCAN-D4": 4.8, "LC-ωPBE-D3(BJ)": 4.8, "ωB97M-V in C-PCM": 3.3}}, {"celsius": 80, "barrier_by_ωB97M-V_kJ_per_mol": 53.3, "log10_of_the_rate_per_second_with_1_mol_per_L_of_etchant": {"ωB97M-V": 5.0, "PBE0-D3(BJ)": 6.6, "r²SCAN-D4": 5.9, "LC-ωPBE-D3(BJ)": 5.9, "ωB97M-V in C-PCM": 4.6}}, {"celsius": 160, "barrier_by_ωB97M-V_kJ_per_mol": 55.6, "log10_of_the_rate_per_second_with_1_mol_per_L_of_etchant": {"ωB97M-V": 6.2, "PBE0-D3(BJ)": 7.6, "r²SCAN-D4": 7.0, "LC-ωPBE-D3(BJ)": 7.0, "ωB97M-V in C-PCM": 5.9}}], "net_reaction": {"about": "That bond's reaction with the neutral reagent, between separate molecules in the continuum with no explicit water, each at 1 mol/L but for water, which is pure. Against eight measured equilibria, ωB97M-V's net reactions are 28 kJ/mol (109%) too favourable for the four in which HF replaces a borate's OH, and 6 (47%) off on average for the rest.", "smiles": "O + O[Si](O)(O)[O][Y]([OH])([OH])<-[OH2] >> O[Si](O)(O)O + [OH][Y]([OH])([OH])<-[OH2]", "free_energy_at_25_C_kJ_per_mol": {"ωB97M-V": 25.5, "PBE0-D3(BJ)": 27.6, "r²SCAN-D4": 26.9, "LC-ωPBE-D3(BJ)": 27.3, "CCSD(T)": 27.6, "ωB97M-V in C-PCM": 20.3}, "energy_without_thermal_terms_by_ωB97M-V_kJ_per_mol": 57.0}, "starts_in_the_search": 12050, "series": ["M(OH)₂(H₂O)–OSi(OH)₃, in which what changes is the element M", "Y(OH)₂(H₂O)–OSi(OH)₃ with each etchant"], "structures_ang": {"the separate cluster": ["O -0.874 2.195 -2.279", "Si -0.771 1.731 -0.690", "O -1.971 2.596 0.047", "O 0.621 2.290 -0.016", "O -0.886 0.142 -0.515", "Y 0.394 -1.366 0.345", "O 1.847 0.118 0.954", "O 1.223 -2.651 -1.124", "O -0.563 -2.593 2.127", "H -0.353 1.686 -2.916", "H -2.862 2.522 -0.324", "H 1.253 -2.605 -2.089", "H 2.797 0.045 0.791", "H 1.184 1.559 0.376", "H -0.768 -2.172 2.978", "H -0.272 -3.496 2.335"], "the reactants' complex": ["O -2.245 -0.592 -2.474", "Si -1.753 -1.573 -1.249", "O -0.475 -2.528 -1.731", "O -2.985 -2.646 -0.997", "O -1.250 -0.782 0.034", "Y 0.475 0.347 0.770", "O 1.213 1.237 -1.105", "O 0.623 1.883 2.644", "O 1.525 -1.673 -0.097", "O -1.171 2.129 0.460", "O -1.028 1.825 -2.258", "O 2.773 0.339 1.610", "O 0.172 -1.119 2.700", "H -1.829 0.307 -2.490", "H -0.529 -3.031 -2.556", "H 1.137 1.608 3.419", "H 1.897 0.796 -1.626", "H -0.198 2.261 2.997", "H 2.397 -1.582 -0.510", "H 0.945 -2.096 -0.775", "H -0.906 3.018 0.742", "H -0.080 1.620 -1.949", "H -1.324 2.196 -0.514", "H -3.876 -2.283 -0.889", "H -0.966 2.502 -2.947", "H 3.191 1.206 1.740", "H 3.432 -0.196 1.139", "H 0.848 -1.119 3.396", "H -0.011 -2.054 2.516"], "saddle 1": ["O -2.235 2.409 2.486", "Si -1.374 1.192 1.787", "O -2.508 0.022 1.456", "O -0.269 0.606 2.891", "O -0.591 1.486 0.448", "Y 0.985 -0.951 -0.782", "O 3.016 -0.733 -2.014", "O 1.395 -3.008 -1.067", "O 1.820 1.217 -0.241", "O 1.298 -1.186 1.565", "O -0.028 -0.144 -2.742", "O -1.269 -1.595 -0.366", "O -1.687 1.714 -1.913", "H -1.752 3.171 2.840", "H -3.082 -0.310 2.162", "H -0.556 0.425 3.799", "H 3.311 0.131 -2.343", "H 2.221 -3.471 -1.259", "H 2.497 1.305 0.446", "H 0.936 1.529 0.157", "H 0.791 -0.573 2.157", "H 3.251 -1.380 -2.698", "H 1.147 -2.079 1.912", "H -0.707 0.572 -2.532", "H 0.557 0.222 -3.423", "H -1.816 -1.102 0.295", "H -1.406 -2.538 -0.185", "H -2.606 1.409 -1.870", "H -1.338 1.659 -0.968"], "the products' complex": ["O -1.234 0.007 -2.800", "Si -2.173 -1.058 -2.012", "O -1.256 -2.346 -1.481", "O -3.284 -1.532 -3.124", "O -2.913 -0.484 -0.691", "Y 0.679 0.664 0.696", "O -0.531 2.601 -0.142", "O 1.474 2.559 1.940", "O 0.692 -1.749 0.430", "O -1.400 0.168 1.266", "O 0.898 0.628 -1.506", "O 1.275 -0.180 2.922", "O 3.078 0.249 0.560", "H -0.370 0.277 -2.311", "H -0.771 -2.845 -2.157", "H 1.543 3.419 1.495", "H -1.286 2.897 0.392", "H 2.275 2.472 2.480", "H 1.528 -2.119 0.106", "H 0.009 -2.029 -0.226", "H -2.321 -0.216 0.113", "H -0.887 2.454 -1.033", "H -1.500 -0.536 1.922", "H -4.000 -2.116 -2.833", "H 1.585 0.041 -1.852", "H 1.083 -1.121 3.062", "H 0.878 0.279 3.679", "H 3.412 -0.224 -0.218", "H 3.517 -0.159 1.323"]}, "run_times": ["search by a learned potential (OrbMol-v2) plus a model of solvation (29 atoms): 565 s on 32 vCPUs (AMD EPYC).", "convergence of saddles, with the descents to their ends, by B3LYP-D4 in C-PCM water, in PySCF (29 atoms): 778 s on 16 vCPUs (AMD EPYC).", "relaxation of the lowest candidates by B3LYP-D4 in C-PCM water, in PySCF, 4 runs (29 atoms): 285 to 751 s each on 16 vCPUs (AMD EPYC).", "search by a learned potential (OrbMol-v2) plus a model of solvation, 5 runs (13 to 29 atoms): 116 to 930 s each on 16 vCPUs (AMD EPYC, Intel Xeon).", "vibrations by B3LYP-D4 in C-PCM water, in PySCF, 5 runs (29 atoms): 712 to 783 s each on 32 vCPUs (AMD EPYC, Intel Xeon).", "def2-TZVPD single points in PySCF, in four functionals in SMD water, and in ωB97M-V also in C-PCM and a vacuum, 5 runs (29 atoms): 787 to 845 s each on 8 vCPUs (AMD EPYC).", "relaxation of the lowest candidates by B3LYP-D4 in C-PCM water, in PySCF (16 atoms): 356 s on 8 vCPUs (AMD EPYC).", "vibrations by B3LYP-D4 in C-PCM water, in PySCF (16 atoms): 320 s on 16 vCPUs (AMD EPYC).", "relaxation of the lowest candidates by B3LYP-D4 in C-PCM water, in PySCF, 4 runs (3 to 13 atoms): 17 to 149 s each on 4 vCPUs (AMD EPYC).", "vibrations by B3LYP-D4 in C-PCM water, in PySCF, 4 runs (3 to 13 atoms): 7 to 194 s each on 4 vCPUs (AMD EPYC, Intel Xeon).", "search by a learned potential (OrbMol-v2) plus a model of solvation, 3 runs (3 to 10 atoms): 10 to 288 s each on 4 vCPUs (AMD EPYC).", "def2-TZVPD single points in PySCF, in four functionals in SMD water, and in ωB97M-V also in C-PCM and a vacuum, 5 runs (3 to 16 atoms): 18 to 508 s each on 4 vCPUs (AMD EPYC, Intel Xeon)."]}